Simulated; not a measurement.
{"formula": "SrCoNbO5", "space_group": "C2/c", "property": "phonon spectrum", "method": {"name": "harmonic phonons by finite displacements in r²SCAN+U", "program": "Our DFT code for the forces and phonopy 4.13 for the interpolation, with our own scripts for the force constants and sums", "known_error": "In our tests of r²SCAN, 11 of 136 crystals with a measured structure had an imaginary mode, and in 7 crystals whose lowest mode was at 20i to 73i cm⁻¹, VASP's lay within 9 cm⁻¹ of it."}, "notes": ["The force constants are from frozen waves at 6 distinct wavevectors, on a superlattice that is at least 11 Å across.", "The LO–TO splitting is from Born charges and ε∞ found by perturbation theory in our DFT code with PBEsol+U, on the crystal as relaxed in PBEsol+U, with a U of 3.32 eV on Co, so the longitudinal modes and the highest frequency are less sure than the rest.", "The zone's boundary is listed only where a wave doubles the cell.", "The dispersion's lines are in the reciprocal axes of the conventional cell, and run from Γ up to the wave that doubles the primitive cell. A point with * is interpolated, which is least sure for the lowest branches, and can make a real mode imaginary. At ζ = 0 the longitudinal modes have their shift for that direction.", "A negative frequency is an imaginary one.", "Wavevectors q are in the reciprocal axes of the conventional cell. After ≡ comes the shortest equivalent one.", "The remaining notes are on the crystal's structure and ground state.", "In our tests on oxides, the gap in r²SCAN with a U missed measured ones by 0.5 eV on average, and was about as often too wide as too narrow.", "r²SCAN+U can choose the wrong magnetic order, or give one to a crystal that really has none."], "caution": "Some of these results are doubtful; see the notes after them.", "structure": {"cell": {"a": 6.716, "b": 9.373, "c": 7.457, "beta": 112.06}, "sites": [["Sr", "4e", 0, 0.3293, 0.25], ["Co", "4e", 0, 0.6809, 0.25], ["Nb", "4a", 0, 0, 0], ["O", "4e", 0, 0.0634, 0.25], ["O", "8f", 0.0901, 0.1979, 0.5976], ["O", "8f", 0.1915, 0.4457, 0.9189]], "relaxed_in": "r²SCAN+U (U = 2.3 eV on Co)", "starting_structure": "a calculated one from the Alexandria database"}, "values": {"has_imaginary_modes": true, "most_imaginary_frequency_cm-1": -96, "most_imaginary_at": "q = (1, 0, 0) ≡ (0, 1, 0)", "highest_frequency_cm-1": 871, "optical_frequencies_at_gamma_cm-1": [-91, 48, 50, 59, 91, 128, 128, 134, 145, 175, 176, 191, 192, 202, 202, 222, 242, 242, 248, 268, 278, 286, 309, 325, 347, 352, 371, 377, 389, 396, 403, 418, 440, 440, 461, 478, 495, 502, 554, 588, 593, 604, 724, 782, 871], "frequencies_at_zone_boundary_cm-1": {"q = (1, 0, 0) ≡ (0, 1, 0)": [-96, -12, 8, 73, 77, 101, 109, 115, 127, 133, 145, 155, 170, 181, 185, 200, 209, 223, 231, 234, 237, 239, 253, 292, 308, 315, 332, 335, 344, 369, 383, 387, 410, 414, 425, 448, 451, 466, 480, 501, 557, 564, 575, 603, 726, 730, 786, 862], "q = (1/2, 1/2, 0)": [-54, -22, 57, 67, 80, 95, 104, 117, 124, 136, 142, 151, 167, 172, 186, 200, 204, 211, 220, 223, 240, 249, 276, 278, 297, 301, 335, 341, 367, 375, 376, 393, 401, 414, 416, 437, 454, 470, 494, 497, 548, 569, 589, 595, 718, 743, 774, 869], "q = (1, 0, 1/2) ≡ (0, 1, 1/2)": [35, 35, 72, 72, 100, 100, 114, 114, 137, 137, 156, 156, 171, 171, 196, 196, 214, 214, 246, 246, 260, 260, 288, 288, 313, 313, 342, 342, 355, 355, 370, 370, 405, 405, 415, 415, 461, 461, 533, 533, 562, 562, 575, 575, 727, 727, 830, 830], "q = (1/2, 1/2, 1/2)": [38, 53, 67, 85, 87, 97, 116, 122, 123, 134, 159, 165, 171, 186, 197, 198, 216, 224, 225, 240, 240, 256, 273, 292, 304, 317, 329, 329, 341, 356, 377, 396, 400, 400, 423, 440, 454, 485, 497, 498, 553, 570, 595, 599, 720, 731, 830, 836], "q = (0, 0, 1/2)": [46, 46, 59, 59, 89, 89, 98, 98, 134, 134, 161, 161, 190, 190, 193, 193, 214, 214, 221, 221, 261, 261, 281, 281, 323, 323, 338, 338, 365, 365, 375, 375, 389, 389, 414, 414, 469, 469, 483, 483, 579, 579, 594, 594, 736, 736, 843, 843]}, "dispersion_cm-1": {"(ζ, 0, 0)": {"ζ = 0": [0, 0, 0, 38, 50, 58, 91, 100, 128, 128, 134, 146, 176, 181, 191, 202, 202, 222, 236, 242, 248, 267, 278, 286, 309, 314, 325, 352, 365, 371, 389, 396, 403, 418, 422, 440, 461, 476, 478, 502, 554, 560, 588, 604, 693, 724, 782, 871], "ζ = 1/2*": [-27, 26, 55, 66, 75, 79, 109, 113, 136, 139, 145, 160, 169, 175, 190, 196, 202, 209, 224, 225, 235, 252, 265, 289, 294, 325, 327, 349, 352, 364, 386, 387, 390, 417, 426, 435, 465, 473, 476, 503, 562, 567, 582, 590, 731, 732, 770, 869], "ζ = 1": [-96, -12, 8, 73, 77, 101, 109, 115, 127, 133, 145, 155, 170, 181, 185, 200, 209, 223, 231, 234, 237, 239, 253, 292, 308, 315, 332, 335, 344, 369, 383, 387, 410, 414, 425, 448, 451, 466, 480, 501, 557, 564, 575, 603, 726, 730, 786, 862]}, "(0, ζ, 0)": {"ζ = 0": [-91, 0, 0, 0, 48, 50, 59, 91, 128, 131, 134, 145, 175, 176, 191, 192, 202, 202, 235, 242, 242, 249, 268, 286, 306, 309, 347, 351, 352, 377, 384, 389, 396, 418, 422, 440, 440, 478, 488, 495, 502, 588, 593, 604, 703, 732, 782, 871], "ζ = 1/2*": [-64, -29, 24, 55, 66, 87, 95, 118, 125, 126, 135, 138, 165, 166, 187, 199, 199, 213, 226, 242, 250, 257, 260, 295, 298, 305, 331, 346, 361, 363, 380, 388, 398, 406, 441, 445, 458, 463, 477, 490, 532, 577, 589, 600, 704, 737, 790, 867], "ζ = 1": [-96, -12, 8, 73, 77, 101, 109, 115, 127, 133, 145, 155, 170, 181, 185, 200, 209, 223, 231, 234, 237, 239, 253, 292, 308, 315, 332, 335, 344, 369, 383, 387, 410, 414, 425, 448, 451, 466, 480, 501, 557, 564, 575, 603, 726, 730, 786, 862]}, "(0, 0, ζ)": {"ζ = 0": [-91, 0, 0, 0, 50, 58, 91, 91, 128, 128, 134, 145, 176, 185, 191, 202, 202, 222, 241, 242, 248, 266, 278, 286, 309, 325, 327, 352, 366, 371, 382, 389, 396, 403, 418, 440, 442, 461, 478, 502, 554, 588, 588, 604, 724, 739, 782, 871], "ζ = 1/4*": [-51, 25, 46, 58, 60, 79, 95, 106, 110, 147, 149, 154, 170, 189, 191, 198, 201, 223, 230, 237, 248, 273, 273, 285, 308, 328, 336, 344, 367, 369, 375, 386, 391, 399, 412, 427, 458, 464, 478, 494, 561, 590, 592, 597, 730, 739, 802, 866], "ζ = 1/2": [46, 46, 59, 59, 89, 89, 98, 98, 134, 134, 161, 161, 190, 190, 193, 193, 214, 214, 221, 221, 261, 261, 281, 281, 323, 323, 338, 338, 365, 365, 375, 375, 389, 389, 414, 414, 469, 469, 483, 483, 579, 579, 594, 594, 736, 736, 843, 843]}}, "density_of_states": {"bin_width_cm-1": 50, "percent_of_modes": [3, 8, 10, 10, 11, 8, 8, 10, 7, 7, 3, 7, 1, 0, 4, 1, 1, 2], "percent_imaginary": 1.2}, "mean_frequency_cm-1": null, "zero_point_energy_meV_per_atom": null, "vibrational_entropy_J_per_K_mol_atoms": null, "isochoric_heat_capacity_J_per_K_mol_atoms": null}, "ground_state": {"method": "r²SCAN+U", "program": "our DFT code", "energy_above_hull_meV_per_atom": 82, "magnetic_order": "antiferromagnetic"}, "notes_on_the_results": {"notes": ["There are imaginary modes at 3 of the 6 wavevectors that were calculated. The lowest calculated mode is 96i cm⁻¹ at the zone-boundary point q = (1, 0, 0) ≡ (0, 1, 0). It has 47% of its kinetic energy on Co, 29% on Nb and 24% on O, and moves the atoms mostly along a. Co moves furthest. So the crystal would distort at 0 K, unless zero-point motion prevents it. Heat can make such a structure stable, which harmonic phonons can't show.", "The optical frequencies at Γ are without the shift of the longitudinal modes, which takes none above the highest.", "The sums over the modes don't count as values, since they need every mode to be real. With every imaginary mode, which is 1.2% of all, taken as a real one of the same size, the sums over the zone give a mean frequency of 326 cm⁻¹, a zero-point energy of 60.6 meV per atom, and at 298 K an entropy of 22.9 and a heat capacity of 19.8 J/(K·mol of atoms). The lowest gap in the spectrum runs from 604 to 685 cm⁻¹.", "The forces are those of its calculated antiferromagnetic order at 0 K."]}, "run_times": {"this_property": ["Our DFT code, r²SCAN+U single point, 122 runs (spin-polarised): from 47 s (32 atoms, 64 k-points) to 4.2 min (64 atoms, 32 k-points) on 16 vCPUs (AMD EPYC), summing to 4.1 h.", "Our DFT code, PBEsol+U single point, 2 runs (32 atoms, 24 k-points, spin-polarised): 27 to 33 s each on 4 vCPUs (AMD EPYC).", "Our DFT code, PBEsol+U single point (32 atoms, 90 k-points, spin-polarised): 27 s on 16 vCPUs (AMD EPYC).", "Our DFT code, PBEsol+U search for the lowest filling of the orbitals (32 atoms, 8 k-points, spin-polarised, light settings): 2.0 min on 4 vCPUs (AMD EPYC).", "Our DFT code, PBEsol+U relaxation (32 atoms, 24 k-points, spin-polarised, 6 steps): 23 s on 16 vCPUs (AMD EPYC).", "Our DFT code, PBEsol+U single point with band energies, 3 runs (32 atoms, 90 k-points, spin-polarised): from 27 s (bands at 10 k-points) to 52 s (bands at 71 k-points) on 16 vCPUs (AMD EPYC), summing to 2.0 min.", "Our DFT code, PBEsol+U DFPT permittivity and Born charges with their ground state (32 atoms, 48 k-points, further k-points of its own for the field's response, spin-polarised): 5.0 min on 16 vCPUs (AMD EPYC).", "phonopy, phonon spectrum and thermal properties from given force constants (16 atoms): 5 s on 4 vCPUs (AMD EPYC).", "phonopy, phonon density of states from given force constants (16 atoms): 3 s on 4 vCPUs (AMD EPYC).", "phonopy, phonon dispersion from given force constants (16 atoms): 2 s on 4 vCPUs (AMD EPYC).", "Together these used 68 vCPU-hours."]}}